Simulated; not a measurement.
{"formula": "Sc4CPSe2", "space_group": "P2/m", "property": "electric field gradients and quadrupole couplings", "method": {"name": "r²SCAN", "program": "dft", "known_error": "In our tests on 74 crystals, 83 quadrupole couplings of various elements lay typically 10% from the measured ones, and within 25% four times in five, though small ones can be far off."}, "notes": ["The gradients are for atoms at rest. Vzz is the tensor's principal value of largest size. A coupling is the size of eQVzz/h, for the isotope's tabulated quadrupole moment Q (Stone, IAEA, INDC(NDS)-0833, 2021). A site's number counts its element's sites in the structure's order."], "caution": "Some of these results are doubtful; see the notes after them.", "values": {"sites": {"Sc1": {"Vzz_1e21_V_per_m2": -0.68, "asymmetry": 0.86, "Vzz_axis": "at 14° to its shortest bond (to C)", "isotope": "45Sc", "quadrupole_coupling_size_MHz": 3.62, "highest_NQR_line_MHz": 0.713}, "Sc2": {"Vzz_1e21_V_per_m2": -0.43, "asymmetry": 0.81, "Vzz_axis": "along b", "isotope": "45Sc", "quadrupole_coupling_size_MHz": 2.3, "highest_NQR_line_MHz": 0.457}, "C": {"Vzz_1e21_V_per_m2": -0.19, "asymmetry": 0.13}, "P": {"Vzz_1e21_V_per_m2": 0.41, "asymmetry": 0.66}, "Se1": {"Vzz_1e21_V_per_m2": 4.06, "asymmetry": 0.75}, "Se2": {"Vzz_1e21_V_per_m2": -3.82, "asymmetry": 0.53}}}, "structure": {"cell": {"a": 6.381, "b": 3.645, "c": 6.539, "beta": 108.75}, "sites": [["Sc", "2m", 0.2364, 0, 0.7867], ["Sc", "2n", 0.2166, 0.5, 0.2067], ["C", "1a", 0, 0, 0], ["P", "1e", 0.5, 0.5, 0], ["Se", "1f", 0, 0.5, 0.5], ["Se", "1g", 0.5, 0, 0.5]], "relaxed_in": "r²SCAN", "starting_structure": "a calculated one from the Alexandria database"}, "ground_state": {"method": "r²SCAN", "program": "dft", "energy_above_hull_meV_per_atom": 34, "magnetic_order": "none"}, "notes_on_the_results": {"notes": ["At C, P, Se1 and Se2, a coarser mesh of k-points may change the gradient by up to a quarter, or by 0.04 × 10²¹ V/m² where it is small.", "Where the asymmetry is near 1, Vzz's sign and axis say little."]}, "run_times": {"this_property": ["r²SCAN single point with electric field gradients, 2 runs (8 atoms): 18 s (1,260 k-points) and 33 s (2,662 k-points) on 16 vCPUs (AMD EPYC)."]}}